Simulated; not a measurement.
{"material": "amorphous SiO₂/largely crystalline HfO₂ with an oxide layer of 75% Mg and 25% Sr", "family": "dipole layers between amorphous silica and largely crystalline hafnia", "design": {"dopant": "Sr", "codopant": "Mg", "share": 75}, "added_cations_1e14_per_cm2": {"Mg": 5.44, "Sr": 1.81}, "method": "Learned potentials made this structure. NEP89 quenched the two films, and PET-MAD relaxed them, and then, with every mass set to 25 u, melted the middle of the stack at 5000 K, held it at 3200 K for 4.5 ps, cooled it to 1400 K in 9 ps and then to 100 K, and relaxed it. r²SCAN at 500 eV (PAW, Γ point, dipole correction) then relaxed it for up to 12 steps, towards 0.12 eV/Å. Atoms tagged 0 stayed where the potentials put them, and those tagged 2 moved as one body. The undoped stacks' and crystalline oxides' values were calculated beforehand in the DFT code, with the same PAW files. A threshold shift is the vacuum step of a blank, which is the same stack with a layer of HfO₂, less this stack's.", "check_against_measurements": "This method missed its check: for six elements, differences between mean shifts were 0.32 V off, where 0.25 was allowed and predicting no change gives 0.44. That supports a large change's direction, and not its size. The other quantities are unchecked. Measured with Sr alone, in other stacks: the most negative of five caps of unknown dose (Kirsch et al., Applied Physics Letters, 2008), whose shifts were 0.25 to 0.6 V in size (Sivasubramani et al., VLSI Symposium 2007).", "limits": "There is no silicon channel, gate metal or fixed charge, and the layer was put at the interface by hand. The potentials have no explicit long-range electrostatics. PET-MAD's energies favour large dipoles more than r²SCAN's do, so it probably exaggerates differences between layers. The slab's free faces can set its gap. The melt's height is fixed by an assumed volume for each oxide, which the added thickness mostly repeats.", "note": "This is one small glass. Its step scatters from glass to glass by 0.6 to 1.2 V, depending on the layer, so only the mean of many is a prediction. A state's shares are as the DFT code divides it among the atoms, and another division would give other shares.", "zero_of_the_shifts": "The blank only adds HfO₂ to HfO₂, which should shift nothing, yet its vacuum step lies 0.26 ± 0.05 V from that of the stack with no layer, for an unknown cause. So the zero of these shifts is unsure by about that much, and those from the blank were mostly more negative than the measured ones.", "threshold_shift_of_all_cells_V": {"mean": -0.595, "standard_error": 0.08, "cells": 128, "mean_from_the_stack_with_no_layer": -0.33}, "r2SCAN": {"vacuum_step_hafnia_less_silica_eV": -1.54, "slab_gap_eV": 4.457, "highest_filled_state_shares": {"Si": 0.04, "O": 0.94, "Hf": 0.0, "Sr": 0.0, "Mg": 0.02}, "lowest_empty_state_shares": {"Si": 0.0, "O": 0.4, "Hf": 0.6, "Sr": 0.0, "Mg": 0.0}, "threshold_shift_V": 0.067, "largest_force_left_eV_per_angstrom": 0.095, "dopants": {"Mg": {"effective_coordination_number": 4.35, "oxygen_bond_angstrom": 2.021, "share_of_its_oxygens_on_Si": 0.39, "share_of_its_oxygens_on_Hf": 0.78}, "Sr": {"effective_coordination_number": 5.16, "oxygen_bond_angstrom": 2.47, "share_of_its_oxygens_on_Si": 0.36, "share_of_its_oxygens_on_Hf": 0.73}}, "Si_O_Si_bridges": 43, "oxygens_on_one_Si": 10, "O_O_bonds": 0}, "structure_from_the_learned_potentials": {"cell_angstrom": [10.5, 10.5, 28.0], "elements": "Si Si O O O O O Si O O Si O O O Si O O O Si O O Si Si O O O O Si O O O O Si O Si O Si O Si O O O O O Si O Si Si Si O O Si Si O O O O O O Si O O O O O Si O Si Si O Si O O O O Hf O Hf Hf Hf O O O O O O Hf Hf Hf O O O Hf Hf Hf O O O O O Hf O O O O Hf Hf O O Hf O Hf O O O Hf Hf O O O Hf Hf O O Hf O Hf Hf O Hf O Hf O O O O O O O O O O O O Sr O O Mg Mg O O O Mg Sr O Mg Mg O O Mg", "tags": "0001110101000000110010010001101100011110110111111000000001011011000101102221221221121121121221121121222211112222121212121211112221221111111122221111111111111111", "positions_angstrom": [[7.484, 8.54, 6.021], [7.099, 0.85, 6.01], [1.597, 6.34, 5.679], [5.74, 0.45, 11.868], [5.488, 4.278, 12.006], [8.359, 9.799, 11.598], [4.735, 9.194, 8.688], [1.393, 7.952, 10.753], [6.748, 2.186, 5.143], [0.066, 0.467, 10.824], [2.865, 2.581, 6.146], [6.34, 3.605, 7.254], [8.898, 7.745, 6.068], [1.711, 3.65, 5.709], [1.023, 4.974, 6.32], [5.766, 0.5, 6.91], [3.066, 5.227, 12.453], [8.09, 4.562, 11.665], [5.43, 6.338, 5.785], [4.28, 2.982, 5.506], [6.854, 2.454, 10.72], [6.027, 9.98, 8.16], [9.657, 0.68, 7.84], [10.131, 2.9, 11.191], [5.428, 6.012, 7.4], [2.886, 7.628, 7.636], [1.308, 4.886, 7.923], [3.866, 4.042, 11.862], [1.673, 6.578, 9.949], [9.919, 5.189, 6.129], [6.686, 0.238, 9.406], [10.065, 5.189, 10.084], [6.574, 5.019, 8.037], [10.076, 2.051, 8.634], [5.82, 3.424, 5.713], [4.466, 1.472, 9.729], [5.888, 1.173, 10.446], [3.58, 8.314, 13.737], [2.705, 9.428, 14.52], [6.456, 7.503, 5.355], [1.35, 2.379, 14.408], [1.87, 2.011, 9.968], [7.07, 8.876, 7.569], [1.148, 9.123, 14.818], [6.714, 4.052, 11.003], [6.461, 4.832, 9.611], [9.702, 4.426, 11.481], [2.855, 1.926, 13.993], [9.486, 9.816, 10.453], [3.097, 2.569, 7.746], [2.08, 8.963, 5.55], [1.762, 10.338, 6.38], [2.645, 7.499, 6.031], [8.332, 1.097, 7.03], [2.472, 10.2, 7.824], [7.482, 9.965, 5.21], [10.321, 6.966, 8.079], [2.527, 8.913, 10.065], [4.007, 6.961, 5.342], [0.593, 5.862, 9.021], [3.708, 2.027, 15.404], [2.395, 1.121, 5.625], [9.251, 10.007, 8.867], [3.62, 3.821, 10.239], [0.201, 0.15, 6.71], [9.241, 6.435, 6.958], [7.943, 5.784, 7.65], [0.292, 1.904, 10.126], [3.154, 8.936, 8.558], [10.312, 8.407, 10.57], [3.266, 2.505, 9.358], [5.884, 4.93, 5.057], [5.65, 4.184, 20.926], [5.652, 7.684, 20.92], [8.178, 0.69, 21.12], [0.265, 7.756, 18.799], [8.175, 7.689, 21.117], [4.394, 0.684, 22.504], [5.617, 0.548, 18.838], [9.643, 4.186, 22.516], [2.924, 7.681, 21.111], [1.421, 7.815, 12.321], [1.549, 5.891, 19.274], [0.403, 0.697, 20.922], [9.38, 5.679, 15.537], [1.263, 3.945, 16.969], [4.395, 4.182, 22.509], [7.973, 2.26, 16.63], [2.759, 9.667, 17.706], [5.684, 2.436, 22.883], [7.006, 1.869, 14.825], [0.399, 4.184, 20.933], [9.644, 7.687, 22.504], [8.294, 6.107, 17.164], [0.318, 4.159, 18.83], [3.244, 2.43, 22.938], [1.586, 9.5, 19.327], [9.581, 7.852, 17.039], [0.435, 9.439, 22.867], [6.5, 2.396, 19.229], [1.812, 9.435, 21.399], [0.401, 7.683, 20.922], [2.928, 0.687, 21.113], [3.245, 9.432, 22.925], [9.639, 5.823, 18.588], [10.453, 0.79, 18.712], [5.798, 4.302, 18.718], [9.166, 0.014, 14.133], [8.494, 5.942, 22.937], [9.647, 0.688, 22.507], [5.654, 0.694, 20.924], [1.808, 2.434, 21.412], [1.735, 7.904, 17.338], [5.683, 9.435, 22.871], [4.138, 3.649, 17.764], [7.06, 5.937, 21.409], [2.68, 2.42, 17.271], [8.175, 4.187, 21.129], [4.717, 6.077, 18.439], [3.245, 5.937, 22.935], [5.836, 7.633, 18.811], [7.062, 9.439, 21.408], [1.574, 2.455, 19.194], [9.16, 0.589, 17.016], [7.467, 0.55, 13.368], [6.505, 0.701, 17.088], [4.392, 7.682, 22.499], [1.807, 5.931, 21.411], [8.496, 9.438, 22.935], [0.232, 4.349, 14.82], [0.434, 5.939, 22.883], [7.06, 2.438, 21.414], [7.216, 4.221, 17.181], [1.532, 5.987, 14.987], [4.466, 9.09, 18.527], [3.759, 0.972, 18.187], [7.053, 5.928, 19.287], [9.476, 2.632, 18.542], [9.629, 9.469, 19.029], [1.321, 0.72, 17.112], [8.496, 2.437, 22.943], [5.683, 5.936, 22.876], [0.436, 2.434, 22.886], [2.924, 4.183, 21.126], [2.91, 5.787, 17.096], [6.148, 9.898, 14.185], [7.009, 7.677, 17.179], [8.238, 9.366, 17.566], [10.436, 0.931, 15.362], [3.52, 2.661, 12.719], [3.586, 9.791, 15.847], [10.339, 4.857, 12.897], [0.552, 7.481, 15.821], [9.737, 8.406, 13.146], [2.965, 0.294, 13.569], [5.323, 0.667, 15.521], [4.726, 9.661, 12.868], [6.899, 9.486, 19.279], [9.512, 2.84, 15.514], [2.505, 6.677, 13.399]]}, "structure_after_r2SCAN": {"cell_angstrom": [10.5, 10.5, 28.0], "elements": "Si Si O O O O O Si O O Si O O O Si O O O Si O O Si Si O O O O Si O O O O Si O Si O Si O Si O O O O O Si O Si Si Si O O Si Si O O O O O O Si O O O O O Si O Si Si O Si O O O O Hf O Hf Hf Hf O O O O O O Hf Hf Hf O O O Hf Hf Hf O O O O O Hf O O O O Hf Hf O O Hf O Hf O O O Hf Hf O O O Hf Hf O O Hf O Hf Hf O Hf O Hf O O O O O O O O O O O O Sr O O Mg Mg O O O Mg Sr O Mg Mg O O Mg", "tags": "0001110101000000110010010001101100011110110111111000000001011011000101102221221221121121121221121121222211112222121212121211112221221111111122221111111111111111", "positions_angstrom": [[7.484, 8.54, 6.021], [7.099, 0.85, 6.01], [1.597, 6.34, 5.679], [5.964, 0.798, 11.878], [5.684, 4.19, 11.97], [8.546, 10.007, 11.622], [4.735, 9.194, 8.688], [1.424, 7.939, 10.77], [6.748, 2.186, 5.143], [0.318, 0.427, 10.665], [2.865, 2.581, 6.146], [6.34, 3.605, 7.254], [8.898, 7.745, 6.068], [1.711, 3.65, 5.709], [1.023, 4.974, 6.32], [5.766, 0.5, 6.91], [3.48, 5.573, 12.184], [8.213, 4.562, 11.682], [5.43, 6.338, 5.785], [4.28, 2.982, 5.506], [7.009, 2.584, 10.36], [6.027, 9.98, 8.16], [9.657, 0.68, 7.84], [10.079, 2.781, 11.225], [5.428, 6.012, 7.4], [2.886, 7.628, 7.636], [1.308, 4.886, 7.923], [4.066, 4.222, 11.71], [1.657, 6.561, 9.971], [9.919, 5.189, 6.129], [6.683, 0.216, 9.417], [10.13, 5.062, 10.038], [6.574, 5.019, 8.037], [10.076, 2.051, 8.634], [5.82, 3.424, 5.713], [4.498, 1.54, 9.749], [5.991, 1.32, 10.363], [3.853, 8.534, 13.513], [2.998, 9.63, 14.348], [6.456, 7.503, 5.355], [1.612, 2.529, 14.38], [1.899, 2.306, 10.005], [7.07, 8.876, 7.569], [1.471, 9.28, 14.713], [6.873, 4.102, 10.916], [6.535, 5.003, 9.625], [9.811, 4.36, 11.471], [3.096, 2.11, 13.878], [9.62, 9.854, 10.434], [3.097, 2.569, 7.746], [2.08, 8.963, 5.55], [1.762, 10.338, 6.38], [2.645, 7.499, 6.031], [8.332, 1.097, 7.03], [2.472, 10.2, 7.824], [7.482, 9.965, 5.21], [10.321, 6.966, 8.079], [2.533, 8.896, 10.056], [4.007, 6.961, 5.342], [0.6, 5.855, 9.014], [4.044, 2.233, 15.222], [2.395, 1.121, 5.625], [9.266, 10.006, 8.872], [3.816, 3.962, 10.094], [0.201, 0.15, 6.71], [9.241, 6.435, 6.958], [7.943, 5.784, 7.65], [0.358, 1.934, 10.094], [3.154, 8.936, 8.558], [10.34, 8.402, 10.607], [3.331, 2.61, 9.345], [5.884, 4.93, 5.057], [6.197, 4.397, 20.778], [6.199, 7.897, 20.771], [8.725, 0.904, 20.972], [0.765, 7.954, 18.662], [8.722, 7.902, 20.969], [4.941, 0.897, 22.355], [6.07, 0.723, 18.692], [10.19, 4.399, 22.367], [3.471, 7.894, 20.962], [1.489, 7.837, 12.34], [2.067, 6.104, 19.133], [0.95, 0.91, 20.774], [9.821, 5.955, 15.403], [1.713, 4.147, 16.836], [4.942, 4.395, 22.36], [8.295, 2.465, 16.564], [3.214, 9.859, 17.536], [6.23, 2.649, 22.735], [7.331, 2.126, 14.762], [0.946, 4.397, 20.784], [10.191, 7.9, 22.356], [8.748, 6.329, 17.063], [0.81, 4.367, 18.706], [3.791, 2.643, 22.79], [2.102, 9.692, 19.184], [10.029, 8.069, 16.944], [0.982, 9.652, 22.718], [7.012, 2.583, 19.009], [2.359, 9.648, 21.251], [0.948, 7.896, 20.773], [3.475, 0.9, 20.964], [3.792, 9.645, 22.776], [10.146, 6.027, 18.444], [10.928, 0.998, 18.619], [6.266, 4.512, 18.582], [9.465, 0.278, 14.107], [9.041, 6.155, 22.788], [10.194, 0.901, 22.358], [6.201, 0.907, 20.776], [2.355, 2.647, 21.264], [2.198, 8.083, 17.176], [6.23, 9.648, 22.722], [4.626, 3.835, 17.6], [7.607, 6.15, 21.26], [3.127, 2.625, 17.149], [8.722, 4.4, 20.981], [5.176, 6.267, 18.356], [3.792, 6.15, 22.786], [6.3, 7.836, 18.667], [7.609, 9.652, 21.259], [2.124, 2.684, 19.06], [9.564, 0.847, 16.981], [7.782, 0.804, 13.304], [6.912, 0.83, 16.934], [4.939, 7.894, 22.35], [2.354, 6.144, 21.263], [9.043, 9.651, 22.787], [0.595, 4.511, 14.74], [0.981, 6.152, 22.734], [7.606, 2.651, 21.266], [7.658, 4.458, 17.051], [1.963, 6.091, 14.863], [4.94, 9.286, 18.345], [4.241, 1.152, 17.974], [7.561, 6.15, 19.126], [9.992, 2.845, 18.562], [10.13, 9.67, 18.929], [1.76, 0.92, 17.002], [9.043, 2.65, 22.794], [6.23, 6.149, 22.727], [0.982, 2.647, 22.737], [3.471, 4.396, 20.978], [3.401, 5.977, 16.943], [6.504, 10.095, 14.093], [7.455, 7.875, 17.027], [8.712, 9.582, 17.475], [10.768, 1.183, 15.309], [3.541, 2.928, 12.577], [3.944, 9.976, 15.64], [10.581, 4.816, 12.805], [0.967, 7.595, 15.695], [9.906, 8.608, 13.235], [3.198, 0.507, 13.422], [5.654, 0.867, 15.414], [5.094, 9.836, 12.765], [7.386, 9.682, 19.135], [9.845, 3.098, 15.511], [2.827, 6.866, 13.276]]}, "run_times": ["melt and quench of 2 cells with the learned potential PET-MAD, 64 runs (160 atoms): 2,382 to 5,599 s each on 4 vCPUs (AMD EPYC, Intel Xeon).", "r²SCAN relaxation, 128 runs (160 atoms): 110 to 929 s each on 16 vCPUs (AMD EPYC, Intel Xeon).", "HSE06 single point, 4 runs (160 atoms): 426 to 671 s each on 16 vCPUs (AMD EPYC)."]}